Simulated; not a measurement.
{"formula": "Ag10Si3S11", "space_group": "P-1", "property": "point defect", "of": {"defect": "Al on Si's site", "site": ["Si", "2i", 0.1938, 0.1793, 0.0639]}, "method": {"name": "r²SCAN supercell at one k-point, searched from several starting structures in PBEsol, corrected for its size, and set against HSE06's band edges", "program": "VASP 6.6.1, with our DFT code for the band edges and the permittivity, and pydefect 0.10.1 for the correction", "known_error": "Twenty-four acceptors' levels were 0.26 eV from measured ones on average, and mostly too deep; formation energies were 0.5 eV off for Schottky and Frenkel pairs, nearly all in halides, and a like calculation of neutral oxygen vacancies was 0.8 eV off."}, "notes": ["Charges from +1 to −1 were calculated, in a supercell of 96 atoms whose images lie 12.8 Å apart. There, at one mean-value k-point, away from Γ, VASP relaxed twelve defect structures with PBEsol, and then, with r²SCAN, the best at each charge that the defect held. A relaxation stops, often at its first step in the second functional, once it is predicted to gain under 4 meV more in the first or 8 meV in the second, and that gain is counted. One that runs out of steps may have up to 50 meV left. The size correction (after Kumagai and Oba) uses a static permittivity of 11.3 to 14.7 by axis. Of three sites it is on the one that is lowest at a charge of −1, by 0.16 and 0.16 eV in PBEsol. Its other charges were started only there, and on another site its levels may differ.", "Only the nearest neighbours are listed, so longer bonds may be left out.", "The remaining notes are on the crystal's structure and ground state.", "r²SCAN puts Cu's and Ag's filled d levels too high, so such a compound's gap is typically 0.6 to 1.1 eV too narrow, and can close."], "caution": "Some of these results are doubtful; see the notes after them.", "structure": {"cell": {"a": 6.433, "b": 12.389, "c": 13.569, "alpha": 68.7, "beta": 80.06, "gamma": 79.15}, "sites": [["Ag", "2i", 0.0087, 0.2668, 0.3129], ["Ag", "2i", 0.0588, 0.687, 0.4706], ["Ag", "2i", 0.1143, 0.9625, 0.6534], ["Ag", "2i", 0.2051, 0.5852, 0.0357], ["Ag", "2i", 0.2349, 0.4007, 0.8316], ["Ag", "2i", 0.2864, 0.8375, 0.1225], ["Ag", "2i", 0.2851, 0.3615, 0.6297], ["Ag", "2i", 0.3278, 0.0234, 0.9009], ["Ag", "2i", 0.3916, 0.9674, 0.2989], ["Ag", "2i", 0.3367, 0.7308, 0.8108], ["Si", "2i", 0.1938, 0.1793, 0.0639], ["Si", "2i", 0.3024, 0.5137, 0.3021], ["Si", "2i", 0.4845, 0.2094, 0.4604], ["S", "2i", 0.0168, 0.5258, 0.6647], ["S", "2i", 0.0312, 0.3285, 0.1049], ["S", "2i", 0.1053, 0.0175, 0.1782], ["S", "2i", 0.1111, 0.2021, 0.911], ["S", "2i", 0.1945, 0.8639, 0.5141], ["S", "2i", 0.285, 0.1564, 0.609], ["S", "2i", 0.3232, 0.6796, 0.3084], ["S", "2i", 0.3954, 0.1718, 0.3365], ["S", "2i", 0.4704, 0.4962, 0.1577], ["S", "2i", 0.4705, 0.8186, 0.9456], ["S", "2i", 0.4819, 0.3963, 0.4295]], "relaxed_in": "r²SCAN", "starting_structure": "a calculated one from the Materials Project"}, "values": {"host_band_gap_eV": 2.01, "stable_charges": [0, -1], "transition_levels": [{"charges": "0/-1", "above_valence_band_eV": 0.16, "below_conduction_band_eV": 1.85, "kind": "shallow acceptor"}], "formation_energy_with_fermi_level_at_valence_band_top_eV": {"0": 1.01, "-1": 1.17}, "formation_energy_with_fermi_level_in_mid_gap_eV": 0.16, "growth_for_these_energies": {"favours_the_defect": "most", "chemical_potentials_from_elements_at_0_K_eV": {"Al": -3.39, "Si": -2.32}, "in_equilibrium_with": ["elemental S", "solid Ag₈SiS₆ from the Materials Project", "solid AgAlS₂ from the Materials Project"]}}, "ground_state": {"method": "r²SCAN", "program": "our DFT code", "energy_above_hull_meV_per_atom": 0, "magnetic_order": "none"}, "notes_on_the_results": {"notes": ["Aligned by the mean electrostatic potential, HSE06's valence-band top lies 0.48 eV below r²SCAN's, and its conduction-band bottom 0.15 eV above r²SCAN's, whose gap is 1.38 eV with the supercell's settings. Unless it is said below, a deep level stays put while those edges move, so its depth changes by that edge's shift.", "The level (0/−1) is shallow: no deeper state of its hole was found by a search that began in PBEsol, and a hydrogen-like model with a calculated band mass of 1.9 free-electron masses binds it by roughly 0.16 eV.", "At a charge of −1, it has 4 S at 2.26 Å, where Si had 4 S at 2.15 Å.", "With the Fermi level at the valence-band top, the formation energy is 1.92 eV at a charge of +1. By these runs that charge is never stable, and in a larger cell the defect may not keep it.", "With the Fermi level less than 0.84 eV below the conduction-band bottom its energy is below zero, so it would form until it had pushed the Fermi level back.", "The remaining notes are on the crystal's structure and ground state.", "The crystal's relaxation moved far from the starting structure."]}, "run_times": {"this_property": ["Our DFT code, r²SCAN single point (48 atoms, 12 k-points): 7 s on 16 vCPUs (AMD EPYC).", "Our DFT code, HSE06 single point with band energies (48 atoms, 6 k-points, bands at 1 k-point): 4.8 min on 32 vCPUs (Intel Xeon).", "Our DFT code, r²SCAN single point with band energies (48 atoms, 30 k-points, bands at 4 k-points): 61 s on 16 vCPUs (Intel Xeon).", "Our DFT code, r²SCAN DFPT Γ-point phonons, permittivity and Born charges with their ground state (48 atoms, 24 k-points, further k-points of its own for the field's response): 38 min on 16 vCPUs (Intel Xeon).", "Our DFT code, r²SCAN DFPT Γ-point phonons with their ground state (48 atoms, 72 k-points): 70 min on 16 vCPUs (Intel Xeon).", "pydefect, finite-size charge corrections, 13 runs: 2 to 3 s each on 4 vCPUs (Intel Xeon), summing to 31 s.", "Its runs, timed or not, include those on the perfect crystal, and any on an element, but not those behind its hull of competing phases."]}}